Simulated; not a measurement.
{"formula": "Na2PbHgBr6", "space_group": "R3", "property": "relaxed structure and formation energy", "method": {"name": "r²SCAN+rVV10", "program": "dft"}, "notes": ["A learned potential took the relaxation's first steps, and DFT finished it. No distortion of lower symmetry was looked for, except any that an order of spins or orbitals brings, so the crystal may be unstable against one.", "The values with spin–orbit coupling rest on a further run, with no atom moved. All the others leave it out. In our tests on four compounds of Pb, formation energies lay 0.12 eV per atom below measured enthalpies on average without the coupling, and 0.03 below with it.", "The hull is built from a list of measured and predicted phases of these elements, in the same method. Most of those were relaxed by a learned potential and then loosely by DFT, which in a few left the potential's cell as it was.", "Without spin–orbit coupling, which lowers free atoms of Tl, Pb, Bi and Po, the cohesive energy is too high.", "A label such as Na1 counts that element's sites, in the structure's order.", "The formation energy is relative to bcc Na, fcc Pb, solid Hg and solid Br₂.", "Our list of phases has no other structure of this formula, so none was compared.", "Without spin–orbit coupling, the gap in r²SCAN+rVV10 of a halide of Tl or Pb is typically about 10% too narrow.", "With spin–orbit coupling a gap in r²SCAN+rVV10 is usually too narrow, so it needn't be nearer the real one than the gap without."], "structure": {"cell": {"a": 7.313, "c": 19.88}, "sites": [["Na", "3a", 0, 0, 0], ["Na", "3a", 0, 0, 0.4972], ["Pb", "3a", 0, 0, 0.1946], ["Hg", "3a", 0, 0, 0.6932], ["Br", "9b", 0.0181, 0.3404, 0.7596], ["Br", "9b", 0.0289, 0.6595, 0.2646]], "relaxed_in": "r²SCAN+rVV10", "before_relaxation": {"source": "a calculated one from the Alexandria database", "space_group": "R3", "cell": {"a": 7.488, "c": 20.221}, "sites": [["Na", "3a", 0, 0, 0], ["Na", "3a", 0, 0, 0.4989], ["Pb", "3a", 0, 0, 0.1977], ["Hg", "3a", 0, 0, 0.6974], ["Br", "9b", 0.0256, 0.3424, 0.7632], ["Br", "9b", 0.0359, 0.6685, 0.2682]]}}, "values": {"formation_energy_eV_per_atom": -1.156, "energy_above_hull_meV_per_atom": 43, "cohesive_energy_eV_per_atom": 2.66, "band_gap_eV": 2.16, "gap_is_direct": false, "least_direct_gap_eV": 2.53, "density_g_per_cm3": 5.05, "volume_Å3_per_atom": 30.69, "magnetic_order": "none", "formation_energy_with_spin_orbit_eV_per_atom": -1.124, "band_gap_with_spin_orbit_eV": 2.05, "least_direct_gap_with_spin_orbit_eV": 2.38, "dimensions_of_bonding": 3, "is_polar": true, "nearest_neighbours_Å": {"Hg–Br": 2.76, "Na–Br": 2.87, "Pb–Br": 2.95}, "neighbours": {"Na1": "6 Br (3 at 2.87 and 3 at 2.99 Å) [NaBr₆ octahedron, angles 83 to 99°]", "Na2": "6 Br (3 at 2.91 and 3 at 2.98 Å) [NaBr₆ octahedron, angles 80 to 99°]", "Pb": "6 Br (3 at 2.95 and 3 at 3.10 Å) [PbBr₆ octahedron, angles 82 to 100°]", "Hg": "6 Br (3 at 2.76 and 3 at 2.90 Å) [HgBr₆ octahedron, angles 82 to 99°]", "Br1": "1 Hg at 2.76 Å, 2 Na at 2.91 and 2.99 Å and 1 Pb at 3.10 Å", "Br2": "2 Na at 2.87 and 2.98 Å, 1 Hg at 2.90 Å and 1 Pb at 2.95 Å"}, "shortest_distances_of_other_pairs_Å": {"Na–Pb": 3.87, "Na–Hg": 3.9}, "lowest_mixture_of_other_formulas": [{"formula": "NaBr", "space_group": "Fm-3m", "share_of_atoms": 0.4, "formation_energy_eV_per_atom": -1.8, "structure_is_from": "the Materials Project"}, {"formula": "HgBr2", "space_group": "Cmc2_1", "share_of_atoms": 0.3, "formation_energy_eV_per_atom": -0.542, "structure_is_from": "the Materials Project"}, {"formula": "PbBr2", "space_group": "Pnma", "share_of_atoms": 0.3, "formation_energy_eV_per_atom": -1.055, "structure_is_from": "the Materials Project"}], "energy_above_that_mixture_meV_per_atom": 43}, "notes_on_the_results": {"notes": ["Through its 6 Br, Na1 shares a face with 1 Pb, edges with 3 Hg, and corners with 6 Na (Na–Br–Na 130 to 135°) and 3 Pb. Through its 6 Br, Na2 shares a face with 1 Hg, edges with 3 Pb, and corners with 6 Na (Na–Br–Na 130 to 135°) and 3 Hg. Through its 6 Br, Pb shares a face with 1 Na, edges with 3 Na, and corners with 3 Na and 6 Hg. Through its 6 Br, Hg shares a face with 1 Na, edges with 3 Na, and corners with 3 Na and 6 Pb.", "No moments survive from a start with parallel spins.", "The band gap is indirect, from the zone-boundary point k = (0, 0.5, 1) to the zone-boundary point k = (0.5, 0, 0.5). The least direct gap lies at a point near k = (0.5, −0.11, 0.78). Here k is in the reciprocal axes of the conventional cell."], "on_the_method": {"known_error": "On compounds with a large volume per atom in our tests, it missed measured formation enthalpies by 0.06 eV per atom and volumes by 1.7% on average. Its competing phases and elements may have used any of our builds. Put on one zero, their energies agreed within 0.13 meV per atom in nine of ten, but about one magnetic run in fifty ended in another state."}}, "run_times": {"relaxation_and_ground_state": ["The learned potential PET-MAD, first guess at the structure, which DFT may not use (10 atoms): 17 s on 4 vCPUs (AMD EPYC).", "r²SCAN+rVV10 single point, 3 runs (10 atoms): from 9 s (25 k-points) to 23 s (5×5×5 k-mesh) on 4 vCPUs (Intel Xeon), summing to 52 s.", "r²SCAN+rVV10 relaxation (10 atoms, 3×3×3 k-mesh, 6 steps): 18 s on 4 vCPUs (Intel Xeon).", "r²SCAN+rVV10 single point with band energies (10 atoms, 50 k-points, bands at 42 k-points): 10 s on 16 vCPUs (Intel Xeon).", "r²SCAN+rVV10 single point with band energies (10 atoms, 50 k-points, bands at 29 k-points): 24 s on 4 vCPUs (Intel Xeon).", "r²SCAN+rVV10+SOC single point with band energies, 2 runs (10 atoms, 25 k-points): 6 s (with a search for the band edges over many further k-points) and 13 s (bands at 10 k-points) on 16 vCPUs.", "Together these used 15 vCPU-minutes."]}}